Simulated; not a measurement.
{"formula": "V2MoIn", "space_group": "P4/mmm", "property": "magnetic ordering temperature, exchange couplings and magnons", "method": {"name": "r²SCAN linear response, with a classical Monte Carlo", "program": "The DFT code and UppASD 6.0.2"}, "notes": ["The spins are turned slightly, with all the electrons free to relax, and the energy is mapped on E = −Σ J e·e over pairs of unit vectors, so a positive J favours parallel spins.", "The model leaves out anisotropy, which can hold a collinear order against a small gain.", "The Curie–Weiss temperature is much rougher than an ordering temperature, and can have the wrong sign where couplings compete.", "A coupling's neighbours are the number of such pairs that an atom of its first site has, on average.", "The remaining notes are on the crystal's structure and ground state.", "r²SCAN can give a metal moments that are too large, or that the real one lacks, and can choose the wrong order."], "caution": "Some of these results are doubtful; see the notes after them.", "values": {"neel_temperature_K": null, "mean_field_temperature_K": null, "curie_weiss_temperature_K": 118, "model_keeps_the_order": false, "magnon_bandwidth_meV": null, "mean_spins_with_what_they_induce_μB": {"V": 0.73}, "chief_couplings": [{"pair": "V–V", "distance_Å": 2.64, "neighbours": 1, "spins": "parallel", "J_meV": -22.5}, {"pair": "V–V", "distance_Å": 3.23, "neighbours": 4, "spins": "parallel", "J_meV": 8.9}, {"pair": "V–V", "distance_Å": 3.51, "neighbours": 1, "spins": "opposed", "J_meV": -23.8}, {"pair": "V–V", "distance_Å": 4.17, "neighbours": 4, "spins": "parallel", "J_meV": 7.5}, {"pair": "V–V", "distance_Å": 4.56, "neighbours": 4, "spins": "parallel", "J_meV": 6.6}, {"pair": "V–V", "distance_Å": 5.76, "neighbours": 4, "spins": "opposed", "J_meV": -4.3}]}, "structure": {"cell": {"a": 3.226, "c": 6.145}, "sites": [["V", "2g", 0, 0, 0.2144], ["Mo", "1c", 0.5, 0.5, 0], ["In", "1d", 0.5, 0.5, 0.5]], "relaxed_in": "r²SCAN", "starting_structure": "a calculated one from the Alexandria database"}, "ground_state": {"method": "r²SCAN", "program": "dft", "energy_above_hull_meV_per_atom": 67, "magnetic_order": "antiferromagnetic"}, "notes_on_the_results": {"notes": ["In this calculation it is a metal. The moment on Mo (0.33 μB) counts as induced, and not as a spin. Induced moments are by Hirshfeld's partitioning.", "All of one atom's couplings add up to: V +94.0 meV. In such a sum each counts as positive where it favours this order. The model fades them out between 12 and 24 Å, and each sum is of the faded ones, though the chief couplings are given whole. In the model, parallel spins lie 32 meV per spin above this order, with the structure held.", "Cooled in UppASD, the model ends in another collinear order, 39 meV per spin below this order. That gain is 45.4% of the cooled state's energy. In that state the V–V pairs at 2.64 Å that are parallel in this order have a mean cosine of −1.00, and the V–V pairs at 4.17 Å that are parallel in this order have a mean cosine of −1.00.", "In a classical Monte Carlo (UppASD) the cooled state orders at 600 K, against 666 K in mean field. Since that state isn't the collinear order that was calculated, neither of its temperatures is given as a value. Couplings from small turns may not hold so far from the calculated order, so they suggest only that turning some spins would lower it. Moments this small change their size as they turn, which the model leaves out, so the temperatures may be wrong by a factor of two or more.", "The response is on a k-mesh of 784 points, with a smearing of 0.1 eV.", "A metal's distant couplings converge slowly. In our test on 142 metals of up to 16 atoms, by the force theorem, a k-mesh 1.5 times as fine, with the couplings faded out by 36 Å, changed the mean-field temperature by a median 1%. It changed those stiffnesses and magnon speeds that we would give as values by a median 3%, and one in ten by over 14%, and it reversed the order's stability against small turns in 9 of the metals."]}, "run_times": {"this_property": ["r²SCAN single point (8 atoms, 144 k-points, spin-polarised, light settings): 5 s on 4 vCPUs (AMD EPYC).", "r²SCAN single point with exchange couplings (8 atoms, 784 k-points, spin-polarised): 9.3 min on 8 vCPUs (Intel Xeon).", "UppASD, classical Heisenberg Monte Carlo temperature scan with the model's ground state (4 spins and 3,604 couplings per cell, supercells of some thousands of spins): 10 min on 4 vCPUs (AMD EPYC).", "Together these used 1.9 vCPU-hours."]}}